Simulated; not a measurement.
{"formula": "Co3Ni", "space_group": "Pm-3m", "property": "surface energy and work function", "of": {"face": "(1 1 0)", "termination": "half a plane of Co, with CoNi at 1.24 Å beneath it as cut"}, "method": {"name": "r²SCAN on a slab", "program": "dft", "known_error": "In our r²SCAN tests on four faces of Fe and Ni, work functions were 0.25 to 1.0 eV too low, and Fe's mean surface energy matched measurement; other magnets' are untested."}, "notes": ["The slab was started in the crystal's magnetic order, and no other was tried at the face.", "The surface stress is rough: in our test on one face of a metal, it went from 0.8 to 1.9 N/m with the mesh and the thickness.", "The moments are sizes, for each element's outermost atoms, however deep those lie. Each is within a sphere whose radius is about 0.4 of its atom's shortest bond, so a change in that bond at the face changes the value by that alone.", "The cut leaves half of one plane on each side, and a face that ends in a whole plane can have very different values.", "The cut breaks 34.7 Co–Co (2.47 Å) and 34.7 Co–Ni (2.47 Å) bonds per nm², for the two new faces together.", "The slab is bare and stoichiometric. A learned potential (PET-OMat) chose its cut and starting positions, from which r²SCAN relaxed it. A reconstruction may have been missed, and no other thickness was tried.", "The remaining notes are on the crystal's structure and ground state.", "r²SCAN puts the magnetic metals Cr, Fe and Co too low in energy beside many of their compounds, so one that has been made can seem unstable, most of all where that element is among its competing phases.", "r²SCAN can give a metal moments that are too large, or that the real one lacks, and can choose the wrong order."], "caution": "The crystal's structure or ground state is in some doubt; see the notes after the results.", "values": {"surface_energy_J_per_m2": 2.76, "work_function_eV": 4.49, "tensile_surface_stress_averaged_over_directions_N_per_m": 2.2, "outer_atoms_move_out_from_slab_middle_A": {"Co": -0.16}, "moment_within_spheres_of_topmost_atoms_μB": {"Co": 2.04, "Ni": 0.8}, "their_moment_within_spheres_in_the_crystal_μB": {"Co": 1.99, "Ni": 0.7}}, "structure": {"cell": {"a": 3.498}, "sites": [["Co", "3c", 0, 0.5, 0.5], ["Ni", "1a", 0, 0, 0]], "relaxed_in": "r²SCAN", "starting_structure": "a calculated one from the Materials Project", "slab": {"atoms": 40, "thickness_A": 12.4, "surface_cell": {"a": 4.95, "b": 7.0, "gamma": 90.0}}}, "ground_state": {"method": "r²SCAN", "program": "dft", "energy_above_hull_meV_per_atom": 14, "magnetic_order": "ferromagnetic"}, "notes_on_the_results": {"notes": ["Another cut of this face gives 2.68 J/m², as the mean of its two sides.", "The remaining notes are on the crystal's structure and ground state.", "The crystal lies 14 meV per atom above another structure of this formula, one from the Materials Project in space group P6_3/mmc."]}, "run_times": {"this_property": ["The learned potential PET-OMat, first guess at the structure, which DFT may not use (4 atoms): 13 s on 4 vCPUs (AMD EPYC).", "The learned potential PET-OMat, screening and relaxations of candidate slabs, 3 runs (at most 96 atoms): from 22 s (1 face) to 72 s (8 faces) on 16 vCPUs, summing to 2.0 min.", "r²SCAN relaxation in a fixed cell, 4 runs (spin-polarised, cell with vacuum, 4 steps): from 21 s (12 atoms, 121 k-points) to 86 s (40 atoms, 48 k-points) on 16 vCPUs (AMD EPYC), summing to 3.1 min.", "r²SCAN single point, 5 runs (spin-polarised): from 32 s (12 atoms, 256 k-points, cell with vacuum) to 1.9 min (40 atoms, 88 k-points, cell with vacuum) on 16 vCPUs (AMD EPYC), summing to 4.4 min.", "r²SCAN single point, 3 runs (4 atoms, spin-polarised): from 24 s (3,993 k-points) to 69 s (4,752 k-points) on 4 vCPUs (AMD EPYC), summing to 2.0 min.", "Together these used 2.7 vCPU-hours.", "These runs were for 4 cuts of its faces together."]}}